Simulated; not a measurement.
{"formula": "AgInSe2", "space_group": "I-42d", "property": "a calculation that gave no result", "of": "the electronic permittivity and Born charges in a chosen functional, on the same structure", "method": {"name": "the electrons' response, starting from the crystal as relaxed in r²SCAN+rVV10", "program": "our DFT code", "settings": {"functional": "hse06"}, "in_general": "Perturbation theory in the chosen functional, with no U, gives the electrons' response to a uniform field, with local fields and exchange and correlation. The structure and magnetic order stay the ground state's, so a difference between functionals is the electrons' alone. Against about 20 crystals' measurements, the mean permittivity in PBEsol was typically 10% high, in r²SCAN 4% high and in HSE06 2% off, more at narrow gaps. Our DFT code, or in a repeat VASP, gives the permittivity and the Born charges, and our own scripts impose the crystal's symmetry and the charges' sum rule, and take square roots for the indices."}, "notes": ["Its times may leave out other runs that it had begun."], "structure": {"cell": {"a": 6.124, "c": 11.774}, "sites": [["Ag", "4a", 0, 0, 0], ["In", "4b", 0, 0, 0.5], ["Se", "8d", 0.2556, 0.25, 0.125]], "relaxed_in": "r²SCAN+rVV10", "starting_structure": "a measured one from the Crystallography Open Database"}, "notes_on_the_results": {"notes": ["The electrons, or their response, did not reach self-consistency."]}, "run_times": {"this_calculation": ["Our DFT code, HSE06 single point (8 atoms, 36 k-points): 53 s on 16 vCPUs (AMD EPYC).", "Our DFT code, HSE06 DFPT permittivity and Born charges with their ground state, with its SCF unconverged, 2 runs (8 atoms, 36 k-points): 16 to 26 s each on 16 vCPUs (AMD EPYC).", "Together these used 25 vCPU-minutes."]}}